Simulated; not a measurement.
{"formula": "Ti2FeRh2CuAl2", "space_group": "P-4m2", "property": "magnetocrystalline anisotropy and orbital moments", "method": {"name": "r²SCAN with spin–orbit coupling, in the projected form, by second variation, summed by tetrahedra", "program": "dft", "known_error": "On 20 ferromagnetic metals in our tests, given their measured structures and orders, it had the measured easy direction for 16 and the anisotropy constant within a factor of two for 10, but another order can reverse its sign. r²SCAN has no unique form for spins that can tilt. On 60 random magnets with small cells, in the DFT code but with smearing, older PAW data and coarser k-meshes, the spin–orbit part in its multicollinear form, which we trust less, differed from the projected form's by a median of 21%, and had the other sign for 6. In the projected form, second variation came within 10% of self-consistent runs for 56 of the 58 of those that had both."}, "notes": ["In the calculated order, spins are opposed in all of the Fe–Fe pairs at 4.24 Å and in none at 6.00 Å. The real crystal's pattern can be another.", "The anisotropy is for 0 K, and includes the dipolar energy. We haven't tested the orbital moments against measurements.", "An element's sites are numbered as they come in the structure.", "The remaining notes are on the crystal's structure and ground state.", "r²SCAN puts the magnetic metals Cr, Fe and Co too low in energy beside many of their compounds, so one that has been made can seem unstable, most of all where that element is among its competing phases.", "r²SCAN can give a metal moments that are too large, or that the real one lacks, and can choose the wrong order."], "values": {"anisotropy_constant_MJ_per_m3": 0.14, "anisotropy_energy_meV_per_magnetic_atom": 0.093, "easy_axis": "c", "direction_is_clear_of_the_k_point_error": true, "orbital_moments_μB": {"spins along c": {"Fe": 0.025, "Rh2": 0.005}, "spins along a": {"Fe": 0.028, "Rh2": 0.007}}}, "structure": {"cell": {"a": 4.24, "c": 6.038}, "sites": [["Ti", "2g", 0, 0.5, 0.2414], ["Fe", "1a", 0, 0, 0], ["Rh", "1b", 0.5, 0.5, 0], ["Rh", "1d", 0, 0, 0.5], ["Cu", "1c", 0.5, 0.5, 0.5], ["Al", "2g", 0, 0.5, 0.7509]], "relaxed_in": "r²SCAN", "starting_structure": "a calculated one from the Open Quantum Materials Database"}, "ground_state": {"method": "r²SCAN", "program": "dft", "energy_above_hull_meV_per_atom": 12, "magnetic_order": "antiferromagnetic"}, "notes_on_the_results": {"notes": ["Spin–orbit coupling is added to the collinear state by second variation. In r²SCAN the spin moments within atomic spheres are Fe ±1.75, Rh2 ±0.11 μB.", "The easy axis is c. Spins at right angles to it, along a, cost 0.093 meV per magnetic atom more, so K = 0.137 MJ/m³, to within about 0.020 from the k-points and how they are summed.", "In meV per magnetic atom, the energy along a less that along c is made of +0.090 from spin–orbit coupling in second variation with smearing, −0.001 from removing the smearing and +0.005 from the dipolar fields between the atoms (without a sample's shape). Half the change in each element's spin–orbit energy is Ti −0.001, Fe −0.034, Rh +0.130, Cu −0.004, Al −0.003. That splits what two elements cause together equally between them, and would add up to the first part if second order were exact.", "Orbital moments are means over a site's atoms, projected on orthogonalised (Löwdin) atomic orbitals, in second variation, and positive where parallel to the atom's spin.", "The dipolar part is summed over the spin density of the run without spin–orbit coupling. It leaves out each atom's field on itself, taking an atom to be all the points that lie nearest to it. With touching spheres as the atoms, it would be +0.004 meV per magnetic atom, in place of +0.005.", "In its projected form, r²SCAN sees the spin density only along the direction that is being tested, so a tilt of the spins away from that direction has no exchange field.", "The finest k-mesh has 1,728 points. The directions' energies are summed on it by tetrahedra, which have no smearing but converge more slowly with the k-mesh. The density, the spin and orbital moments and the elements' shares have a Gaussian smearing of 0.1 eV. The PAW data and the cutoff, of 561 eV, are the defaults of the DFT code."]}, "run_times": {"this_property": ["r²SCAN single point (16 atoms, 216 k-points, spin-polarised): 40 s on 8 vCPUs (Intel Xeon).", "NumPy and SciPy, dipolar sum over the spin density: 7 s on 8 vCPUs (Intel Xeon).", "r²SCAN single point with force-theorem magnetic anisotropy, continued from the converged state (16 atoms, 216 k-points, 1,728-point k-mesh for the non-self-consistent bands, spin-polarised): 5.3 min on 8 vCPUs (Intel Xeon).", "Together these used 49 vCPU-minutes."]}}